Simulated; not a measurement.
{"molecule": "ZrCl3(OSiMe3)", "what": "The cross section and rate for the ionisation of trichloro(trimethylsiloxo)zirconium by electrons, with its polarisability, in the gas", "formula": "C3H9Cl3OSiZr", "ligands": {"OSiMe3": "trimethylsiloxo"}, "about": "Each species is calculated as one molecule in vacuum, in its lowest form found. Molecules are chosen to fill series, and some have never been made.", "series": ["The ions of MCl3(OSiMe3), in the gas", "The ions of ZrCl3X, in the gas"], "method": {"structure": "The lowest form found of the neutral, a singlet, from starts that the learned potential OrbMol-v2 proposed. It was relaxed in ωB97X-D3(BJ), in PySCF.", "cross_section": "The binary-encounter-Bethe (BEB) model of Kim and Rudd (Phys. Rev. A 50, 3954), a formula with no fitted constant, on the binding and kinetic energies of Hartree–Fock orbitals from PySCF 2.15.1. Those are in def2-TZVP. The level with the largest share (96%) of the orbital that ωB97X-D3(BJ)'s ion lacks is moved to ωB97M-V's vertical ionisation energy, as is any that lies above that, and the others keep Hartree–Fock's energies, which are often too deep. The rates depend strongly on those levels, so they're rougher than the peak. It's the total over all the ions that a collision gives, but leaves out excitation followed by autoionisation. Orbitals of like energies are listed together. Atoms beyond Ne have that basis uncontracted, and SBKJC core potentials, after Huo and Kim (Chem. Phys. Lett. 319, 576). Ionisation from those cores is left out.", "on_G₀W₀'s_levels": "The same sum, on ωB97X-D3(BJ)'s orbitals in that basis, with their binding energies from PySCF's G₀W₀ (density-fitted, by analytic continuation), and with no level moved. Each estimates a band of the photoelectron spectrum, without spin–orbit coupling, though beyond about 20 eV a real band often breaks up into satellites. Levels that DFT puts deeper than 40 eV only keep DFT's energies, and are marked so. A level's make-up is Löwdin's, in the free atoms' orbitals.", "dipole_and_polarisability": "ωB97M-V without its VV10 term, in PySCF, with all electrons in x2c-TZVPPall and diffuse functions. The polarisability is the electronic part alone, from the dipole in small static fields."}, "checks_against_measurements": ["On 1 measured peak cross section of a transition metal's compound, BEB on Hartree–Fock's levels is off by 0.30 Å² (2.0%), but that is too few to judge. BEB on G₀W₀'s levels is off by 9.7%.", "The rates, and the cross sections away from the peak, aren't checked.", "On 23 measured first photoelectron bands of transition metals' compounds (mostly closed shells), G₀W₀ is off by a mean of 0.25 eV (2.6%) and at most 0.7 eV, which passes the limit of 5% that was set beforehand. Their deeper levels aren't checked.", "On 16 measured polarisabilities (of hydrides, halides, three metallocenes and OsO4), ωB97M-V is off by a mean of 0.31 Å³ (3.6%), which passes the limit of 6% that was set beforehand, as do its trends. It had no case like this one, so this counts as unchecked."], "vertical_ionisation_energy_eV": {"ωB97M-V": 10.71, "PBE0-D3(BJ)": 10.27, "r²SCAN-D4": 9.9, "B2GP-PLYP-D3(BJ)": 10.71}, "Hartree–Fock_orbitals_[binding_eV,kinetic_eV,electrons]": [[12.0, 32.6, 4, "moved to the ionisation energy"], [12.5, 23.5, 2], [12.8, 23.6, 4], [13.3, 23.1, 6], [14.0, 26.8, 4], [14.3, 24.0, 2], [14.8, 26.7, 2], [14.8, 33.7, 6], [15.4, 28.5, 4], [16.1, 25.6, 2], [16.1, 35.8, 4], [19.1, 45.1, 2], [25.5, 33.0, 4], [26.6, 29.8, 2], [29.2, 16.0, 6], [35.2, 73.5, 2], [43.9, 40.9, 6], [71.1, 27.8, 2], [305.1, 435.9, 6], [559.8, 794.4, 2]], "BEB_cross_section_Å²": {"12 eV": 0.288, "15 eV": 2.18, "20 eV": 8.2, "30 eV": 16.5, "50 eV": 23.4, "70 eV": 24.9, "100 eV": 24.3, "200 eV": 19.2, "500 eV": 11.2, "1000 eV": 6.8}, "its_peak": {"eV": 75, "Å²": 24.9}, "BEB_rate_coefficient_for_Maxwellian_electrons_m³_per_s": {"kT = 2 eV": {"value": 3.3e-16, "with_the_methods'_highest_and_lowest_ionisation_energies": [3.3e-16, 4.3e-16]}, "kT = 3 eV": {"value": 3.5e-15, "with_the_methods'_highest_and_lowest_ionisation_energies": [3.5e-15, 4e-15]}, "kT = 5 eV": {"value": 2.7e-14, "with_the_methods'_highest_and_lowest_ionisation_energies": [2.7e-14, 3e-14]}, "kT = 10 eV": {"value": 1.6e-13, "with_the_methods'_highest_and_lowest_ionisation_energies": [1.6e-13, 1.7e-13]}}, "on_G₀W₀'s_levels": {"G₀W₀_levels_[binding_eV,kinetic_eV,electrons,make-up]": [[11.1, 35.2, 4, "55% C 2p"], [11.6, 23.8, 2, "100% Cl 3p"], [11.9, 24.3, 4, "87% Cl 3p"], [12.3, 24.6, 6, "84% Cl 3p"], [12.9, 27.1, 4, "74% Cl 3p"], [13.2, 24.2, 2, "86% Cl 3p"], [13.5, 36.7, 4, "28% O 2p, 27% C 2p"], [13.7, 36.8, 2, "45% C 2p, 21% O 2p"], [14.0, 27.4, 2, "59% C 2p, 39% H 1s"], [14.4, 29.4, 4, "51% C 2p, 30% H 1s"], [14.8, 30.0, 4, "43% C 2p, 22% H 1s"], [15.1, 26.2, 2, "54% C 2p, 23% H 1s"], [17.0, 42.7, 2, "46% O 2p, 20% C 2p"], [22.5, 33.9, 4, "52% C 2s, 37% H 1s"], [23.4, 30.5, 2, "49% C 2s, 32% H 1s"], [24.4, 16.1, 6, "90% Cl 3s"], [29.6, 74.5, 2, "73% O 2s"], [38.5, 40.5, 6, "95% Zr 4p"], [62.5, 27.8, 2, "97% Zr 4s", "DFT's"], [279.3, 435.5, 6, "99% C 1s", "DFT's"], [523.5, 793.8, 2, "100% O 1s", "DFT's"]], "BEB_cross_section_Å²": {"12 eV": 0.233, "15 eV": 3.37, "20 eV": 10.3, "30 eV": 19.6, "50 eV": 26.8, "70 eV": 28.2, "100 eV": 27.3, "200 eV": 21.3, "500 eV": 12.4, "1000 eV": 7.46}, "its_peak": {"eV": 72, "Å²": 28.2}, "BEB_rate_coefficient_for_Maxwellian_electrons_m³_per_s": {"kT = 2 eV": 4.4e-16, "kT = 3 eV": 4.6e-15, "kT = 5 eV": 3.5e-14, "kT = 10 eV": 1.9e-13}, "agreement": "Its first level, at 11.11 eV, is 4% above ωB97M-V's vertical ionisation energy without its spin–orbit shift. Its peak is 13% above that on Hartree–Fock's levels, and its rate at kT = 3 eV is 32% above theirs."}, "in_ωB97M-V": {"dipole_moment_D": 3.52, "mean_polarisability_Å³": 21.9}, "atoms_in_ωB97X-D3(BJ)_Å": "Zr 0.000 0.000 0.000; Cl -0.732 -2.118 0.671; Cl -1.197 1.679 1.106; Cl 2.295 0.239 0.383; C -0.314 2.117 -3.917; Si -0.608 0.333 -3.481; C -2.377 -0.165 -3.770; C 0.578 -0.797 -4.363; O -0.311 0.173 -1.839; H -0.985 2.778 -3.346; H -0.495 2.294 -4.989; H 0.725 2.411 -3.696; H -3.067 0.483 -3.206; H -2.637 -0.087 -4.838; H -2.551 -1.206 -3.455; H 0.421 -1.846 -4.064; H 1.622 -0.529 -4.135; H 0.442 -0.733 -5.454", "run_times": ["ωB97X-D3(BJ) relaxations of a neutral species, with its vibrations, and its single points in four functionals and with spin–orbit coupling, and its ions at that structure, its Hartree–Fock orbitals and its dipole in small fields, in PySCF (18 atoms): 1,078 s on 16 vCPUs (AMD EPYC).", "ωB97X-D3(BJ) single points of a neutral and its cation, with the neutral's Hartree–Fock orbitals and G0W0 levels, in PySCF (18 atoms): 380 s on 16 vCPUs (AMD EPYC)."]}